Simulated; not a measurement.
{"formula": "Y6Ni2Zn", "space_group": "Immm", "property": "plasma frequency and Fermi velocity", "method": {"name": "r²SCAN", "program": "The DFT code and BoltzTraP2 26.3.1", "known_error": "In our tests on 28 metals, its plasma frequencies missed the measured ones by 13% in the median and were mostly too high, most of all in the magnets Fe and FeSn, at 1.7 and 2.6 times the measured."}, "notes": ["BoltzTraP2 interpolated the bands from 1530 irreducible k-points. The sums over the Fermi surface are at 300 K, without spin–orbit coupling. The plasma frequency is Drude's, unscreened. All electrons are taken to have one mean free path λ, which isn't calculated. Correlations that make electrons heavier are left out."], "structure": {"cell": {"a": 9.353, "b": 9.649, "c": 9.862}, "sites": [["Y", "8l", 0, 0.3076, 0.2386], ["Y", "8m", 0.1918, 0, 0.1731], ["Y", "8n", 0.2796, 0.3215, 0], ["Ni", "4g", 0, 0.1533, 0], ["Ni", "4i", 0, 0, 0.3835], ["Zn", "2b", 0, 0.5, 0.5], ["Zn", "2d", 0.5, 0, 0.5]], "relaxed_in": "r²SCAN", "starting_structure": "a calculated one from the Alexandria database"}, "values": {"plasma_frequency_eV": 1.76, "rms_fermi_velocity_1e5_m_per_s": 1.82, "resistivity_times_mean_free_path_1e-16_ohm_m2": 31.5, "lowest_plasma_frequency_eV": 1.44, "highest_plasma_frequency_eV": 1.98, "resistivity_times_mean_free_path_along_best_axis_1e-16_ohm_m2": 26.0, "resistivity_times_mean_free_path_along_worst_axis_1e-16_ohm_m2": 44.5}, "ground_state": {"method": "r²SCAN", "program": "dft", "energy_above_hull_meV_per_atom": 3, "magnetic_order": "none"}, "notes_on_the_results": {"notes": ["The plasma frequency is 1.98 eV along a, 1.82 along c and 1.44 along b, with a root mean square of 1.76. On their own k-mesh, these sums have 0.89 states per eV and atom at the Fermi level.", "The resistivity times λ is 26.0 × 10⁻¹⁶ Ω m² along a, 29.0 along c and 44.5 along b, with a harmonic mean of 31.5."]}, "run_times": {"this_property": ["r²SCAN single point with band energies, 10 runs (18 atoms, 96 k-points): from 16 s (bands at 38 k-points) to 1.7 min (bands at 765 k-points) on 16 vCPUs (AMD EPYC), summing to 9.2 min.", "BoltzTraP2, band interpolation and Boltzmann transport, 5 runs (18 atoms, 11 bands): from 3 s (38 irreducible k-points) to 15 s (1,530 irreducible k-points) on 4 vCPUs (AMD EPYC), summing to 30 s.", "Together these used 2.5 vCPU-hours."]}}